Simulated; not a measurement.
{"formula": "C7H16N2O4", "space_group": "P2_1", "property": "relaxed structure and formation energy", "method": {"name": "r²SCAN+rVV10", "program": "dft", "known_error": "On molecular and organic crystals with hydrogen in our tests, none with a Hubbard U, it put 14 formation energies 0.1 eV per atom below their measured enthalpies, and made volumes 5% too small, on average. Its competing phases and elements may have used any of our builds. Put on one zero, their energies agreed within 0.13 meV per atom in nine of ten, but about one magnetic run in fifty ended in another state."}, "notes": ["The hull is built from a list of measured and predicted phases of these elements, in the same method. Most of those were relaxed by a learned potential and then loosely by DFT, which in a few left the potential's cell as it was.", "The formation energy leaves out zero-point energy, which matters with so much hydrogen, and in our tests those of compounds rich in N–H bonds lay 0.06 to 0.19 eV per atom below their measured enthalpies.", "The cohesive energy is relative to free atoms, and not to free molecules.", "An organic compound can lie far above the hull and still keep, since its bonds change only over high barriers.", "The groups are judged by their atoms' distances, and leave out bonds to metals.", "A label such as C1 counts that element's sites, in the structure's order.", "The formation energy is relative to graphite, H₂ molecules, O₂ molecules and N₂ molecules.", "Our list of phases has no other structure of this formula, so none was compared.", "In a crystal of molecules, the gap in r²SCAN+rVV10 was typically 35 to 45% narrower than by G₀W₀ in our tests."], "caution": "Some of these results are doubtful; see the notes after them.", "structure": {"cell": {"a": 7.747, "b": 7.098, "c": 8.747, "beta": 110.85}, "sites": [["C", "2a", 0.0099, 0, 0.2274], ["C", "2a", 0.1418, 0.7336, 0.4121], ["C", "2a", 0.1334, 0.0909, 0.1433], ["C", "2a", 0.1642, 0.5229, 0.4233], ["C", "2a", 0.1947, 0.5324, 0.8774], ["C", "2a", 0.3377, 0.0771, 0.2434], ["C", "2a", 0.4875, 0.083, 0.7222], ["H", "2a", -0.0036, 0.7075, 0.1689], ["H", "2a", 0.0367, 0.0723, 0.3441], ["H", "2a", 0.0483, 0.4619, 0.4499], ["H", "2a", 0.0946, 0.2393, 0.1249], ["H", "2a", 0.1642, 0.4616, 0.3091], ["H", "2a", 0.1485, 0.8928, -0.0178], ["H", "2a", 0.2915, 0.4891, 0.5239], ["H", "2a", 0.2944, 0.9292, 0.7834], ["H", "2a", 0.3984, 0.176, 0.6283], ["H", "2a", 0.3336, 0.1474, 0.8664], ["H", "2a", 0.3684, 0.1475, 0.3612], ["H", "2a", 0.3815, 0.9309, 0.2675], ["H", "2a", 0.419, 0.1436, 0.1788], ["H", "2a", 0.3844, 0.6532, 0.2069], ["H", "2a", 0.5141, -0.0434, 0.6646], ["H", "2a", 0.4901, 0.9729, 0.9414], ["O", "2a", 0.0898, 0.0158, 0.9828], ["O", "2a", 0.2006, 0.8346, 0.5351], ["O", "2a", 0.242, 0.6979, 0.9245], ["O", "2a", 0.3032, 0.3935, 0.9106], ["N", "2a", 0.0511, 0.8024, 0.2613], ["N", "2a", 0.3926, 0.0297, 0.8352]], "relaxed_in": "r²SCAN+rVV10", "before_relaxation": {"source": "a measured one from the Crystallography Open Database", "space_group": "P2_1", "cell": {"a": 8.14, "b": 7.178, "c": 9.081, "beta": 113.52}, "sites": [["C", "2a", 0.0077, 0, 0.2233], ["C", "2a", 0.1307, 0.7355, 0.4045], ["C", "2a", 0.1317, 0.0892, 0.1538], ["C", "2a", 0.1647, 0.527, 0.4151], ["C", "2a", 0.1886, 0.532, 0.8886], ["C", "2a", 0.328, 0.0748, 0.2638], ["C", "2a", 0.433, 0.1166, 0.7266], ["H", "2a", 0.0101, 0.7178, 0.1696], ["H", "2a", 0.0305, 0.0631, 0.3304], ["H", "2a", 0.0587, 0.4597, 0.424], ["H", "2a", 0.1043, 0.2284, 0.1434], ["H", "2a", 0.1799, 0.4829, 0.3145], ["H", "2a", 0.1826, 0.9242, 0.0052], ["H", "2a", 0.2783, 0.4983, 0.5138], ["H", "2a", 0.2967, 0.9356, 0.7978], ["H", "2a", 0.3281, 0.1926, 0.6493], ["H", "2a", 0.3315, 0.1222, 0.8914], ["H", "2a", 0.3512, 0.1457, 0.3676], ["H", "2a", 0.3617, 0.9382, 0.2896], ["H", "2a", 0.4036, 0.1309, 0.2084], ["H", "2a", 0.4597, 0.7021, 0.2184], ["H", "2a", 0.4664, 0.0157, 0.6644], ["H", "2a", 0.4852, 0.9785, 0.9287], ["O", "2a", 0.0956, 0.0163, 0.9974], ["O", "2a", 0.1799, 0.8317, 0.5266], ["O", "2a", 0.2339, 0.6989, 0.9319], ["O", "2a", 0.2947, 0.3971, 0.9299], ["N", "2a", 0.0467, 0.8024, 0.2572], ["N", "2a", 0.3823, 0.0309, 0.8464]]}}, "values": {"formation_energy_eV_per_atom": -0.469, "energy_above_hull_meV_per_atom": 100, "cohesive_energy_eV_per_atom": 4.34, "band_gap_eV": 5.24, "gap_is_direct": true, "least_direct_gap_eV": 5.24, "density_g_per_cm3": 1.42, "volume_Å3_per_atom": 7.75, "magnetic_order": "none", "covalent_groups_of_non_metals_per_formula_unit": {"C6H10NO4": 1, "CH6N": 1}, "dimensions_of_bonding": 0, "is_polar": true, "nearest_neighbours_Å": {"H–O": 0.99, "H–N": 1.02, "C–H": 1.08, "C–O": 1.24}, "neighbours": {"C1": "1 H at 1.09 Å, 1 N at 1.45 Å and 2 C at 1.54 Å", "C2": "1 O at 1.24 Å, 1 N at 1.35 Å and 1 C at 1.50 Å", "C3": "1 H at 1.09 Å, 1 O at 1.43 Å and 2 C at 1.51 and 1.54 Å", "C4 and C6": "3 H at 1.09 Å and 1 C at 1.50 to 1.51 Å", "C5": "2 O at 1.26 Å (124° apart) and 1 C at 1.54 Å", "C7": "3 H (1 at 1.08 and 2 at 1.09 Å) and 1 N at 1.48 Å", "H1, H10 and H16": "1 N at 1.02 to 1.05 Å, facing 1 O at 1.75 to 1.85 Å (N–H···O 159 to 174°)", "H2, H3, H4, H5, H7, H9, H11, H12, H13, H14 and H15": "1 C at 1.08 to 1.09 Å", "H6": "1 O at 0.99 Å, facing 1 O at 1.72 Å (O–H···O 163°)", "H8": "1 N at 1.02 Å, facing 1 O at 2.14 Å (N–H···O 127°)", "O1": "1 H at 0.99 Å and 1 C at 1.43 Å", "O2, O3 and O4": "1 C at 1.24 to 1.26 Å", "N1": "1 H at 1.02 Å and 2 C at 1.35 and 1.45 Å (C–N–C 124°)", "N2": "3 H (1 at 1.02, 1 at 1.03 and 1 at 1.05 Å) and 1 C at 1.48 Å"}, "lowest_mixture_of_other_formulas": [{"formula": "NH3·H2O", "space_group": "Pbca", "share_of_atoms": 0.483, "formation_energy_eV_per_atom": -0.675}, {"formula": "C", "share_of_atoms": 0.224}, {"formula": "H2O", "space_group": "R-3", "share_of_atoms": 0.207, "formation_energy_eV_per_atom": -1.067, "structure_is_from": "the Materials Project"}, {"formula": "CH4", "space_group": "I-43m", "share_of_atoms": 0.086, "formation_energy_eV_per_atom": -0.258, "structure_is_from": "the Materials Project"}], "energy_above_that_mixture_meV_per_atom": 100}, "measured": ["Measured at 293 K: a = 8.140 Å, b = 7.178 Å, c = 9.081 Å and β = 113.52° (Puliti and Mattia, Acta Crystallographica C, 2000; COD 2010832). The relaxed volume is 7.6% smaller. In the measured cell, the relaxed fractional coordinates put the farthest atom 0.68 Å from its measured place."], "notes_on_the_results": {"notes": ["DFT reaches this structure both by itself and after a learned potential has taken the relaxation's first steps. No distortion of lower symmetry was looked for, except any that an order of spins or orbitals brings, so the crystal may be unstable against one.", "The crystal's relaxation moved far from the starting structure.", "Its volume ends 8% smaller than in the measured structure from which it began. The calculation leaves out thermal and zero-point expansion.", "The strongest bonds, judged by their lengths, form separate C₆H₁₀O₄N and CH₃NH₃ groups, and the shortest contact between those is H–O at 1.72 Å. That joins two of one kind of part, and not parts of different kinds. Between atoms other than H it is O–O at 2.68 Å.", "No moments survive from a start with parallel spins.", "The band gap is direct, at Γ."]}, "run_times": {"relaxation_and_ground_state": ["The learned potential PET-MAD, first guess at the structure, which DFT may not use (58 atoms): 22 s on 4 vCPUs (Intel Xeon).", "r²SCAN+rVV10 single point, 2 runs (58 atoms, 24 k-points, spin-polarised): 13 s each on 16 vCPUs (AMD EPYC).", "r²SCAN+rVV10 relaxation, 3 runs (58 atoms): from 25 s (16 k-points, 14 steps) to 39 s (24 k-points, 16 steps) on 16 vCPUs (AMD EPYC), summing to 89 s.", "r²SCAN+rVV10 single point with band energies, 2 runs (58 atoms, 24 k-points): 13 s (bands at 15 k-points) and 27 s (bands at 75 k-points) on 16 vCPUs (AMD EPYC).", "Together these used 43 vCPU-minutes."]}}